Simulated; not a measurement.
{"formula": "KTlCdF4", "space_group": "I4mm", "property": "electric field gradients and quadrupole couplings", "method": {"name": "r²SCAN", "program": "dft", "known_error": "In our tests on 74 crystals, 83 quadrupole couplings of various elements lay typically 10% from the measured ones, and within 25% four times in five, though small ones can be far off."}, "notes": ["The gradients are for atoms at rest. Vzz is the tensor's principal value of largest size. A coupling is the size of eQVzz/h, for the isotope's tabulated quadrupole moment Q (Stone, IAEA, INDC(NDS)-0833, 2021). A site's number counts its element's sites in the structure's order.", "Spin–orbit coupling is left out, which can move the gradients at and beside Tl. In our tests it moved some heavy elements' by next to nothing, and Bi's in Bi₂Se₃ by over half.", "We haven't compared a gradient at Tl with measurement, so the known error doesn't cover it.", "The remaining notes are on the crystal's structure and ground state.", "Without spin–orbit coupling, the gap in r²SCAN of a halide of Tl or Pb is typically about 10% too narrow.", "With spin–orbit coupling a gap in r²SCAN is usually too narrow, so it needn't be nearer the real one than the gap without."], "structure": {"cell": {"a": 4.374, "c": 13.468}, "sites": [["K", "2a", 0, 0, 0], ["Tl", "2a", 0, 0, 0.2929], ["Cd", "2a", 0, 0, 0.6429], ["F", "2a", 0, 0, 0.4759], ["F", "2a", 0, 0, 0.8072], ["F", "4b", 0, 0.5, 0.1308]], "relaxed_in": "r²SCAN", "starting_structure": "a calculated one from the Alexandria database"}, "values": {"sites": {"K": {"Vzz_1e21_V_per_m2": -1.54, "asymmetry": 0.0, "Vzz_axis": "along c (towards a neighbouring F)", "isotope": "39K", "quadrupole_coupling_size_MHz": 2.24, "highest_NQR_line_MHz": 1.12}, "Tl": {"Vzz_1e21_V_per_m2": -15.7, "asymmetry": 0.0}, "Cd": {"Vzz_1e21_V_per_m2": -0.51, "asymmetry": 0.0}, "F1": {"Vzz_1e21_V_per_m2": 5.13, "asymmetry": 0.0}, "F2": {"Vzz_1e21_V_per_m2": 3.49, "asymmetry": 0.0}, "F3": {"Vzz_1e21_V_per_m2": 7.35, "asymmetry": 0.03}}}, "ground_state": {"method": "r²SCAN", "program": "dft", "energy_above_hull_meV_per_atom": 30, "magnetic_order": "none"}, "run_times": {"this_property": ["r²SCAN single point with electric field gradients (7 atoms, 288 k-points): 13 s on 4 vCPUs (Intel Xeon)."]}}